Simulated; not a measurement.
{"material": "amorphous SiO₂/largely crystalline HfO₂ with an oxide layer of 50% Mg and 50% W", "family": "dipole layers between amorphous silica and largely crystalline hafnia", "design": {"dopant": "Mg", "codopant": "W", "share": 50}, "added_cations_1e14_per_cm2": {"Mg": 3.63, "W": 3.63}, "method": "Learned potentials made this structure. NEP89 quenched the two films, and PET-MAD relaxed them, and then, with every mass set to 25 u, melted the middle of the stack at 5000 K, held it at 3200 K for 4.5 ps, cooled it to 1400 K in 9 ps and then to 100 K, and relaxed it. r²SCAN at 500 eV (PAW, Γ point, dipole correction) then relaxed it for up to 12 steps, towards 0.12 eV/Å. Atoms tagged 0 stayed where the potentials put them, and those tagged 2 moved as one body. The undoped stacks' and crystalline oxides' values were calculated beforehand in the DFT code, with the same PAW files. A threshold shift is the vacuum step of a blank, which is the same stack with a layer of HfO₂, less this stack's.", "check_against_measurements": "This method missed its check: for six elements, differences between mean shifts were 0.32 V off, where 0.25 was allowed and predicting no change gives 0.44. That supports a large change's direction, and not its size. The other quantities are unchecked. No measured shift was compared for W.", "limits": "There is no silicon channel, gate metal or fixed charge, and the layer was put at the interface by hand. The potentials have no explicit long-range electrostatics. PET-MAD's energies favour large dipoles more than r²SCAN's do, so it probably exaggerates differences between layers. The slab's free faces can set its gap. The melt's height is fixed by an assumed volume for each oxide, which the added thickness mostly repeats.", "note": "This is one small glass. Its step scatters from glass to glass by 0.6 to 1.2 V, depending on the layer, so only the mean of many is a prediction. A state's shares are as the DFT code divides it among the atoms, and another division would give other shares.", "zero_of_the_shifts": "The blank only adds HfO₂ to HfO₂, which should shift nothing, yet its vacuum step lies 0.26 ± 0.05 V from that of the stack with no layer, for an unknown cause. So the zero of these shifts is unsure by about that much, and those from the blank were mostly more negative than the measured ones. This layer's mean shift is negative from the blank and positive from the stack with no layer, so the calculation doesn't show which way it moves a threshold.", "threshold_shift_of_all_cells_V": {"mean": -0.218, "standard_error": 0.084, "cells": 128, "mean_from_the_stack_with_no_layer": 0.047}, "r2SCAN": {"vacuum_step_hafnia_less_silica_eV": 0.118, "slab_gap_eV": 3.464, "highest_filled_state_shares": {"O": 0.95, "Si": 0.0, "Hf": 0.05, "W": 0.0, "Mg": 0.0}, "lowest_empty_state_shares": {"O": 0.4, "Si": 0.0, "Hf": 0.05, "W": 0.53, "Mg": 0.02}, "threshold_shift_V": -1.745, "largest_force_left_eV_per_angstrom": 0.093, "dopants": {"Mg": {"effective_coordination_number": 3.63, "oxygen_bond_angstrom": 1.948, "share_of_its_oxygens_on_Si": 0.14, "share_of_its_oxygens_on_Hf": 0.43}, "W": {"effective_coordination_number": 4.24, "oxygen_bond_angstrom": 1.814, "share_of_its_oxygens_on_Si": 0.0, "share_of_its_oxygens_on_Hf": 0.61}}, "Si_O_Si_bridges": 47, "oxygens_on_one_Si": 2, "O_O_bonds": 0}, "structure_from_the_learned_potentials": {"cell_angstrom": [10.5, 10.5, 30.0], "elements": "O O O Si O Si Si Si O O O O O O Si O Si Si O O O O O O Si O Si O O Si Si Si O Si O O O Si Si O O O O O O O O Si O O O Si O Si O O O O O O Si O Si O Si O Si O Si O Si O O O O O O O Hf O O O O O O Hf Hf Hf O Hf O Hf O O Hf O O O O O O O O O O Hf O O Hf O O O O Hf O Hf Hf O O O O Hf O Hf O O Hf O O O Hf Hf O O Hf Hf Hf Hf O Hf Hf O O Hf O O W Mg O Mg O O O O W O O O O W O O Mg W O Mg O O", "tags": "101000111111111001111000110001010101111100111011101011100000001001110000112112112122122211111222121211211222112211112222212112211111212222212221111111111111111111111111", "positions_angstrom": [[5.637, 7.888, 11.733], [4.009, 0.845, 6.029], [1.069, 1.445, 12.405], [4.506, 9.771, 6.144], [3.148, 3.468, 6.497], [2.521, 4.906, 7.093], [3.144, 4.984, 10.028], [9.064, 2.968, 9.507], [5.418, 10.404, 12.637], [9.554, 5.434, 11.045], [9.083, 2.219, 12.693], [10.318, 9.045, 12.516], [1.612, 5.291, 10.468], [8.402, 7.165, 12.545], [5.167, 1.473, 12.408], [4.399, 2.02, 8.389], [7.486, 9.611, 6.336], [3.972, 2.036, 9.946], [3.525, 8.928, 16.341], [2.905, 0.922, 10.467], [7.71, 9.62, 12.091], [7.993, 0.663, 6.194], [10.472, 0.589, 6.579], [8.596, 8.468, 5.921], [6.175, 9.412, 11.628], [6.916, 5.838, 10.75], [9.773, 7.464, 6.477], [3.448, 8.718, 5.433], [9.188, 4.302, 8.607], [2.467, 0.753, 12.038], [3.411, 1.947, 7.092], [8.157, 5.774, 11.786], [0.634, 7.739, 5.588], [0.125, 2.516, 13.118], [2.069, 1.305, 7.75], [2.351, 9.672, 12.309], [1.648, 7.131, 12.808], [8.918, 8.579, 11.896], [0.358, 4.491, 11.058], [7.829, 2.976, 10.582], [2.666, 6.396, 6.385], [0.243, 10.16, 8.974], [9.069, 8.446, 10.277], [3.335, 3.442, 10.403], [0.659, 4.052, 12.628], [9.349, 5.873, 6.404], [5.905, 9.831, 10.08], [1.294, 8.443, 12.039], [1.14, 8.182, 10.402], [8.902, 1.745, 8.473], [5.304, 1.88, 10.852], [9.834, 4.478, 7.118], [4.234, 5.902, 10.774], [7.77, 2.986, 12.204], [10.475, 3.071, 10.342], [1.863, 9.152, 7.273], [10.144, 7.732, 8.054], [6.03, 9.548, 5.563], [9.42, 3.087, 6.313], [0.948, 4.583, 7.267], [9.185, 1.55, 6.872], [3.348, 5.159, 8.45], [5.59, 6.752, 10.567], [7.209, 9.273, 7.898], [2.166, 7.961, 6.159], [6.419, 2.403, 13.022], [10.43, 8.608, 9.401], [7.8, 4.517, 12.795], [1.078, 0.036, 7.635], [4.611, 9.432, 7.742], [5.838, 8.989, 8.696], [5.655, 7.423, 9.085], [9.573, 0.838, 17.117], [5.811, 4.283, 20.912], [1.7, 4.276, 24.514], [7.432, 9.72, 15.703], [5.834, 7.676, 20.987], [4.139, 0.766, 24.564], [9.734, 0.667, 19.264], [5.917, 5.964, 18.846], [1.735, 2.529, 22.558], [8.01, 10.144, 18.528], [1.699, 0.775, 24.511], [6.952, 7.77, 24.515], [0.61, 0.769, 20.876], [5.577, 4.27, 23.041], [0.328, 4.272, 23.039], [8.245, 6.019, 24.139], [0.59, 4.189, 20.851], [7.275, 2.498, 20.507], [2.95, 7.667, 19.871], [1.732, 6.163, 20.439], [4.848, 2.922, 15.666], [4.142, 4.268, 24.565], [5.576, 0.768, 23.042], [9.39, 0.771, 24.567], [0.143, 2.531, 14.682], [1.737, 9.52, 22.557], [8.373, 4.318, 20.7], [9.392, 4.27, 24.565], [3.957, 4.99, 17.316], [1.452, 0.335, 16.211], [9.708, 2.523, 22.749], [8.872, 6.622, 16.183], [6.768, 4.842, 16.121], [8.243, 9.518, 24.14], [9.713, 9.524, 22.751], [4.46, 2.518, 22.752], [7.127, 9.427, 20.367], [5.942, 2.589, 18.988], [6.987, 6.021, 22.556], [9.711, 6.021, 22.746], [0.68, 7.833, 20.974], [0.363, 2.31, 16.597], [3.081, 4.567, 20.311], [9.804, 4.122, 19.228], [8.242, 2.52, 24.142], [4.462, 9.517, 22.749], [6.988, 9.515, 22.558], [6.951, 4.272, 24.512], [1.701, 7.769, 24.508], [4.673, 0.839, 19.191], [1.738, 6.017, 22.553], [0.278, 6.06, 16.802], [0.674, 2.367, 18.824], [4.462, 6.018, 22.749], [0.326, 0.774, 23.042], [5.841, 0.797, 20.855], [3.146, 0.73, 20.698], [5.829, 0.642, 17.259], [1.916, 9.512, 20.387], [2.035, 2.473, 20.393], [9.393, 7.768, 24.561], [8.394, 5.642, 18.577], [0.328, 7.77, 23.037], [5.58, 7.768, 23.042], [2.992, 6.018, 24.137], [2.992, 2.52, 24.14], [4.142, 7.768, 24.565], [7.272, 6.093, 20.474], [2.993, 9.517, 24.139], [6.985, 2.519, 22.559], [6.948, 0.769, 24.512], [4.682, 4.186, 19.167], [0.982, 7.974, 16.768], [7.751, 2.01, 15.763], [7.367, 6.166, 17.086], [6.593, 3.267, 14.986], [0.692, 5.772, 18.746], [5.404, 9.241, 16.847], [6.301, 7.536, 16.799], [3.459, 2.502, 18.914], [1.604, 5.36, 15.606], [10.063, 4.091, 17.095], [7.636, 0.541, 16.787], [3.59, 4.7, 14.164], [8.365, 0.641, 20.776], [5.516, 9.348, 18.997], [8.665, 2.454, 19.008], [1.996, 9.447, 17.122], [2.285, 2.83, 16.348], [0.665, 9.691, 18.772], [4.788, 7.594, 19.373], [3.491, 4.039, 15.839], [3.622, 1.609, 12.894], [1.902, 5.538, 13.694], [8.249, 7.804, 20.261], [3.052, 10.078, 18.554]]}, "structure_after_r2SCAN": {"cell_angstrom": [10.5, 10.5, 30.0], "elements": "O O O Si O Si Si Si O O O O O O Si O Si Si O O O O O O Si O Si O O Si Si Si O Si O O O Si Si O O O O O O O O Si O O O Si O Si O O O O O O Si O Si O Si O Si O Si O Si O O O O O O O Hf O O O O O O Hf Hf Hf O Hf O Hf O O Hf O O O O O O O O O O Hf O O Hf O O O O Hf O Hf Hf O O O O Hf O Hf O O Hf O O O Hf Hf O O Hf Hf Hf Hf O Hf Hf O O Hf O O W Mg O Mg O O O O W O O O O W O O Mg W O Mg O O", "tags": "101000111111111001111000110001010101111100111011101011100000001001110000112112112122122211111222121211211222112211112222212112211111212222212221111111111111111111111111", "positions_angstrom": [[5.705, 7.861, 11.729], [4.009, 0.845, 6.029], [1.108, 1.365, 12.384], [4.506, 9.771, 6.144], [3.148, 3.468, 6.497], [2.521, 4.906, 7.093], [3.186, 4.965, 10.034], [9.106, 2.963, 9.514], [5.49, 10.372, 12.634], [9.62, 5.378, 11.095], [9.163, 2.24, 12.765], [10.404, 8.942, 12.518], [1.659, 5.251, 10.486], [8.444, 7.122, 12.564], [5.229, 1.441, 12.424], [4.399, 2.02, 8.389], [7.486, 9.611, 6.336], [4.02, 2.017, 9.962], [3.74, 8.761, 16.352], [2.964, 0.89, 10.465], [7.782, 9.583, 12.094], [7.993, 0.663, 6.194], [10.472, 0.589, 6.579], [8.596, 8.468, 5.921], [6.246, 9.382, 11.628], [6.992, 5.837, 10.718], [9.773, 7.464, 6.477], [3.448, 8.718, 5.433], [9.188, 4.302, 8.607], [2.522, 0.696, 12.036], [3.411, 1.947, 7.092], [8.205, 5.74, 11.791], [0.634, 7.739, 5.588], [0.228, 2.448, 13.176], [2.069, 1.305, 7.75], [2.43, 9.608, 12.279], [1.774, 7.047, 12.758], [8.981, 8.525, 11.919], [0.427, 4.438, 11.108], [7.898, 2.93, 10.614], [2.666, 6.396, 6.385], [0.243, 10.16, 8.974], [9.117, 8.396, 10.298], [3.388, 3.426, 10.404], [0.76, 3.973, 12.66], [9.349, 5.873, 6.404], [5.945, 9.816, 10.085], [1.382, 8.37, 12.018], [1.196, 8.159, 10.368], [8.902, 1.745, 8.473], [5.354, 1.868, 10.867], [9.834, 4.478, 7.118], [4.299, 5.87, 10.761], [7.838, 2.954, 12.236], [10.531, 3.056, 10.319], [1.863, 9.152, 7.273], [10.144, 7.732, 8.054], [6.03, 9.548, 5.563], [9.42, 3.087, 6.313], [0.948, 4.583, 7.267], [9.185, 1.55, 6.872], [3.348, 5.159, 8.45], [5.648, 6.731, 10.561], [7.209, 9.273, 7.898], [2.166, 7.961, 6.159], [6.509, 2.328, 13.041], [10.457, 8.597, 9.407], [7.818, 4.494, 12.785], [1.078, 0.036, 7.635], [4.611, 9.432, 7.742], [5.838, 8.989, 8.696], [5.655, 7.423, 9.085], [9.786, 0.604, 17.207], [6.086, 3.988, 21.004], [1.995, 3.986, 24.623], [7.683, 9.451, 15.794], [6.11, 7.386, 21.084], [4.434, 0.477, 24.673], [9.992, 0.404, 19.352], [6.178, 5.678, 18.943], [2.03, 2.24, 22.666], [8.242, 9.895, 18.615], [1.994, 0.486, 24.619], [7.247, 7.481, 24.624], [0.878, 0.499, 20.963], [5.872, 3.98, 23.15], [0.623, 3.983, 23.147], [8.54, 5.73, 24.247], [0.873, 3.892, 20.951], [7.537, 2.222, 20.613], [3.213, 7.383, 19.952], [2.009, 5.883, 20.549], [4.974, 2.707, 15.62], [4.437, 3.979, 24.674], [5.871, 0.479, 23.151], [9.684, 0.482, 24.675], [0.323, 2.376, 14.733], [2.032, 9.231, 22.665], [8.653, 4.05, 20.815], [9.687, 3.981, 24.673], [4.201, 4.725, 17.394], [1.656, 0.136, 16.304], [10.003, 2.234, 22.857], [9.072, 6.412, 16.329], [7.002, 4.59, 16.207], [8.538, 9.229, 24.249], [10.008, 9.234, 22.86], [4.755, 2.229, 22.86], [7.399, 9.152, 20.478], [6.204, 2.3, 19.081], [7.282, 5.732, 22.664], [10.006, 5.732, 22.854], [0.963, 7.557, 21.077], [0.557, 2.085, 16.665], [3.362, 4.308, 20.399], [10.065, 3.86, 19.341], [8.537, 2.231, 24.25], [4.756, 9.228, 22.857], [7.283, 9.226, 22.666], [7.246, 3.983, 24.62], [1.996, 7.48, 24.617], [4.927, 0.551, 19.319], [2.032, 5.728, 22.661], [0.464, 5.843, 16.949], [0.929, 2.105, 18.888], [4.757, 5.729, 22.857], [0.62, 0.485, 23.15], [6.113, 0.52, 20.966], [3.409, 0.429, 20.795], [6.055, 0.379, 17.343], [2.169, 9.221, 20.482], [2.279, 2.184, 20.489], [9.688, 7.479, 24.67], [8.63, 5.37, 18.68], [0.623, 7.48, 23.145], [5.875, 7.478, 23.15], [3.287, 5.728, 24.246], [3.286, 2.231, 24.248], [4.436, 7.478, 24.674], [7.545, 5.819, 20.585], [3.288, 9.228, 24.248], [7.28, 2.23, 22.667], [7.243, 0.48, 24.62], [4.947, 3.898, 19.264], [1.232, 7.746, 16.859], [7.961, 1.747, 15.839], [7.566, 5.906, 17.213], [6.775, 3.002, 15.128], [0.929, 5.518, 18.87], [5.604, 8.984, 16.947], [6.493, 7.274, 16.934], [3.715, 2.222, 19.035], [1.768, 5.201, 15.7], [10.281, 3.855, 17.194], [7.859, 0.276, 16.882], [3.77, 4.652, 14.247], [8.643, 0.356, 20.875], [5.77, 9.084, 19.115], [8.924, 2.191, 19.123], [2.225, 9.236, 17.19], [2.456, 2.676, 16.388], [0.924, 9.438, 18.854], [5.055, 7.323, 19.476], [3.67, 3.877, 15.884], [3.675, 1.548, 12.891], [2.098, 5.537, 13.81], [8.518, 7.532, 20.344], [3.308, 9.78, 18.632]]}, "run_times": ["melt and quench of 2 cells with the learned potential PET-MAD, 64 runs (168 atoms): 2,163 to 6,279 s each on 4 vCPUs (AMD EPYC, Intel Xeon).", "r²SCAN relaxation, 128 runs (168 atoms): 108 to 1,215 s each on 16 vCPUs (AMD EPYC, Intel Xeon).", "HSE06 single point, 4 runs (168 atoms): 489 to 774 s each on 16 vCPUs (AMD EPYC)."]}